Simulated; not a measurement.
{"formula": "Ca2Bi10O17", "space_group": "Cm", "property": "relaxed structure and formation energy", "method": {"name": "r²SCAN+rVV10", "program": "dft", "known_error": "On layered crystals in our tests, it missed measured formation enthalpies by 0.08 eV per atom and volumes by 1.9% on average. Its competing phases and elements may have used any of our builds. Put on one zero, their energies agreed within 0.13 meV per atom in nine of ten, but about one magnetic run in fifty ended in another state."}, "notes": ["DFT took every step of the relaxation. No distortion of lower symmetry was looked for, except any that an order of spins or orbitals brings, so the crystal may be unstable against one.", "The values with spin–orbit coupling rest on a further run, with no atom moved. All the others leave it out. In our tests on four compounds of Pb, formation energies lay 0.12 eV per atom below measured enthalpies on average without the coupling, and 0.03 below with it.", "The hull is built from a list of measured and predicted phases of these elements, in the same method. Most of those were relaxed by a learned potential and then loosely by DFT, which in a few left the potential's cell as it was.", "Without spin–orbit coupling, which lowers free atoms of Tl, Pb, Bi and Po, the cohesive energy is too high.", "A label such as Ca1 counts that element's sites, in the structure's order.", "The formation energy is relative to fcc Ca, rhombohedral Bi and O₂ molecules.", "The gap in r²SCAN+rVV10 is typically 20 to 30% too narrow, by our tests."], "caution": "Some of these results are doubtful; see the notes after them.", "values": {"formation_energy_eV_per_atom": -1.532, "energy_above_hull_meV_per_atom": 92, "cohesive_energy_eV_per_atom": 4.23, "band_gap_eV": 1.55, "gap_is_direct": true, "least_direct_gap_eV": 1.55, "density_g_per_cm3": 8.13, "volume_Å3_per_atom": 17.19, "magnetic_order": "none", "formation_energy_with_spin_orbit_eV_per_atom": -1.394, "band_gap_with_spin_orbit_eV": 1.5, "least_direct_gap_with_spin_orbit_eV": 1.52, "dimensions_of_bonding": 2, "is_polar": true, "nearest_neighbours_Å": {"Bi–O": 2.0, "Ca–O": 2.35}, "neighbours": {"Ca1": "8 O at 2.40 to 2.66 Å [CaO₈ cube]", "Ca2": "7 O at 2.35 to 2.59 Å", "Bi1": "5 O at 2.10 to 2.34 Å", "Bi2": "3 O (1 at 2.00 and 2 at 2.15 Å) [BiO₃ trigonal pyramid]", "Bi3": "5 O (4 at 2.14 to 2.21 and 1 at 3.04 Å) [2 more O at 3.40 Å]", "Bi4": "4 O (1 at 2.05, 1 at 2.06 and 2 at 2.45 Å, the nearest two 86° apart) [BiO₄, all to one side, with angles of 72, 86, 104 and 133°]", "Bi5": "4 O at 2.04 to 2.30 Å [BiO₄, all to one side, with angles of 73 to 160°]", "Bi6": "7 O at 2.29 to 2.79 Å", "Bi7": "5 O at 2.06 to 2.48 Å", "O1 and O6": "3 Bi at 2.06 to 2.30 Å and 1 Ca at 2.57 to 2.59 Å", "O2": "3 Bi (1 at 2.10 and 2 at 2.40 Å) and 1 Ca at 2.49 Å", "O3": "3 Bi (2 at 2.20 and 1 at 2.25 Å)", "O4": "3 Bi (1 at 2.00 and 2 at 2.79 Å) and 1 Ca at 2.42 Å", "O5": "3 Bi (1 at 2.15 and 2 at 2.35 Å) and 1 Ca at 2.51 Å", "O7": "3 Bi (2 at 2.13 and 1 at 3.04 Å, the nearest two 146° apart)", "O8": "3 Bi (1 at 2.05 and 2 at 2.55 Å) and 1 Ca at 2.59 Å", "O9": "3 Bi (1 at 2.34 and 2 at 2.48 Å) and 1 Ca at 2.40 Å", "O10": "2 Bi at 2.04 and 2.51 Å and 2 Ca at 2.35 and 2.66 Å", "O11": "4 Bi at 2.21 to 2.42 Å", "O12": "2 Bi at 2.06 and 2.29 Å and 2 Ca at 2.42 and 2.55 Å", "O13": "3 Bi (1 at 2.15, 1 at 2.21 and 1 at 2.45 Å)"}, "shortest_distances_of_other_pairs_Å": {"Bi–Bi": 3.6, "Ca–Bi": 3.64}, "lowest_mixture_of_other_formulas": [{"formula": "Bi2O3", "space_group": "P2_1/c", "share_of_atoms": 0.517, "formation_energy_eV_per_atom": -1.346, "structure_is_from": "the Materials Project"}, {"formula": "CaBi2O4", "space_group": "C2/c", "share_of_atoms": 0.483, "formation_energy_eV_per_atom": -1.923, "structure_is_from": "the Materials Project"}], "energy_above_that_mixture_meV_per_atom": 92, "lower_form_from_a_second_start": {"space_group": "Cm", "cell": {"a": 12.464, "b": 8.48, "c": 9.675, "beta": 87.11}, "sites": [["Ca", "2a", 0, 0, 0], ["Ca", "2a", 0.5095, 0, 0.0258], ["Bi", "2a", 0.1621, 0, 0.6941], ["Bi", "2a", 0.3312, 0, 0.3356], ["Bi", "2a", 0.711, 0, 0.7065], ["Bi", "2a", 0.8357, 0, 0.3314], ["Bi", "4b", 0.0608, 0.2505, 0.3232], ["Bi", "4b", 0.2561, 0.2273, -0.0095], ["Bi", "4b", 0.4286, 0.2121, 0.6857], ["O", "2a", 0.0074, 0, 0.3421], ["O", "2a", 0.1828, 0, 0.9119], ["O", "2a", 0.3472, 0, 0.6198], ["O", "2a", 0.3201, 0, 0.1197], ["O", "2a", 0.5471, 0, 0.6733], ["O", "2a", 0.6832, 0, 0.9164], ["O", "2a", 0.5037, 0, 0.2895], ["O", "2a", 0.8385, 0, 0.1228], ["O", "2a", 0.9893, 0, 0.7628], ["O", "4b", 0.0725, 0.2316, 0.1135], ["O", "4b", 0.2375, 0.2399, 0.7475], ["O", "4b", 0.4228, 0.1907, 0.8978], ["O", "4b", 0.3897, 0.2478, 0.354]]}}, "structure": {"cell": {"a": 13.419, "b": 8.014, "c": 9.525, "beta": 103.23}, "sites": [["Ca", "2a", 0, 0, 0], ["Ca", "2a", 0.5017, 0, 0.0031], ["Bi", "2a", 0.1204, 0, 0.6908], ["Bi", "2a", 0.4016, 0, 0.3582], ["Bi", "2a", 0.621, 0, 0.682], ["Bi", "2a", 0.9223, 0, 0.3465], ["Bi", "4b", 0.1457, 0.2457, 0.3308], ["Bi", "4b", 0.2501, 0.2565, -0.0026], ["Bi", "4b", 0.3641, 0.2327, 0.6902], ["O", "2a", 0.0566, 0, 0.277], ["O", "2a", 0.1634, 0, 0.9174], ["O", "2a", 0.2762, 0, 0.6397], ["O", "2a", 0.3719, 0, 0.1427], ["O", "2a", 0.4733, 0, 0.7335], ["O", "2a", 0.6697, 0, 0.9123], ["O", "2a", 0.6761, 0, 0.3899], ["O", "2a", 0.851, 0, 0.1319], ["O", "2a", 0.9578, 0, 0.7416], ["O", "4b", 0.1002, 0.2732, 0.1129], ["O", "4b", 0.1967, 0.2575, 0.7425], ["O", "4b", 0.3959, 0.2389, 0.912], ["O", "4b", 0.4964, 0.22, 0.3883]], "relaxed_in": "r²SCAN+rVV10", "before_relaxation": {"source": "a calculated one from the Materials Project", "space_group": "Cm", "cell": {"a": 13.523, "b": 8.09, "c": 9.87, "beta": 100.83}, "sites": [["Ca", "2a", 0, 0, 0], ["Ca", "2a", 0.4987, 0, 0.0039], ["Bi", "2a", 0.1258, 0, 0.6999], ["Bi", "2a", 0.3558, 0, 0.3383], ["Bi", "2a", 0.6275, 0, 0.7021], ["Bi", "2a", 0.8938, 0, 0.3441], ["Bi", "4b", 0.1159, 0.264, 0.3345], ["Bi", "4b", 0.2538, 0.2509, 0.0032], ["Bi", "4b", 0.367, 0.2324, 0.696], ["O", "2a", 0.1215, 0, 0.3131], ["O", "2a", 0.1645, 0, 0.9225], ["O", "2a", 0.2812, 0, 0.6251], ["O", "2a", 0.3534, 0, 0.127], ["O", "2a", 0.4762, 0, 0.7429], ["O", "2a", 0.6691, 0, 0.9213], ["O", "2a", 0.7392, 0, 0.3649], ["O", "2a", 0.8632, 0, 0.1274], ["O", "2a", 0.9621, 0, 0.7446], ["O", "4b", 0.0865, 0.2731, 0.1225], ["O", "4b", 0.2026, 0.2556, 0.7519], ["O", "4b", 0.3947, 0.2379, 0.9146], ["O", "4b", 0.4554, 0.2123, 0.3781]]}}, "notes_on_the_results": {"notes": ["The crystal's relaxation moved far from the starting structure.", "Through its 8 O, Ca1 shares edges with 2 Ca and 10 Bi. Through its 7 O, Ca2 shares edges with 2 Ca and 7 Bi, and corners with 3 Bi. Through its 3 to 7 O, each Bi shares edges with 0 to 4 Ca and 0 to 5 Bi, and corners with 0 to 1 Ca and 3 to 8 Bi.", "The strongest bonds, judged by their lengths, form layers, and the shortest contact between those is Bi–O at 3.04 Å.", "Started from a learned potential's guess instead, DFT relaxes the crystal into another form, with space group Cm and 17.61 Å³ per atom, which is 22 meV per atom lower, and which the energy above the hull doesn't count.", "Neighbours in that form: Ca1 has 7 O (5 at 2.29 to 2.45 and 2 at 2.98 Å) [1 more O at 3.32 Å]. Ca2 has 7 O at 2.33 to 2.57 Å. Bi1 has 5 O at 2.14 to 2.38 Å. Bi2 has 5 O (4 at 2.10 to 2.23 and 1 at 2.77 Å). Bi3, Bi4 and Bi5 have 4 O at 2.02 to 2.27 Å [BiO₄, all to one side, with angles of 72 to 153°]. Bi6 has 7 O at 2.24 to 2.86 Å. Bi7 has 5 O at 2.06 to 2.67 Å. O1 and O13 have 3 Bi at 2.14 to 2.26 Å. O2 and O7 have 3 Bi at 2.14 to 2.28 Å and 1 Ca at 2.39 to 2.55 Å. O3 has 4 Bi (2 at 2.18, 1 at 2.38 and 1 at 2.77 Å). O4 has 3 Bi (1 at 2.10 and 2 at 2.45 Å) and 1 Ca at 2.49 Å. O5 has 3 Bi (1 at 2.08 and 2 at 2.33 Å). O6 has 3 Bi (1 at 2.04 and 2 at 2.60 Å) and 1 Ca at 2.36 Å. O8 has 3 Bi (1 at 2.02 and 2 at 2.86 Å) and 1 Ca at 2.29 Å. O9 has 3 Bi (1 at 2.22 and 2 at 2.67 Å) and 1 Ca at 2.31 Å. O10 has 2 Bi at 2.03 and 2.53 Å and 2 Ca at 2.45 and 2.57 Å. O11 has 4 Bi at 2.27 to 2.44 Å. O12 has 2 Bi at 2.06 and 2.24 Å and 2 Ca at 2.33 and 2.98 Å. The shortest Ca–Bi distance is 3.50 Å and Bi–Bi 3.52 Å.", "In that form the strongest bonds, judged by their lengths, form layers, and the shortest contact between those is Bi–O at 2.77 Å.", "The other values and the later notes are of the crystal, and not of that form.", "No moments survive from a start with parallel spins.", "The band gap is direct, at Γ. The valence bands are as high at a point near k = (0, 0.29, 0.5), to within 0.01 eV. Here k is in the reciprocal axes of the conventional cell."]}, "run_times": {"relaxation_and_ground_state": ["The learned potential PET-MAD, first guess at the structure, which DFT may not use (29 atoms): 33 s on 4 vCPUs (AMD EPYC).", "r²SCAN+rVV10 single point, 2 runs (29 atoms, 18 k-points, spin-polarised): 18 to 20 s each on 16 vCPUs (AMD EPYC).", "r²SCAN+rVV10 single point (29 atoms, 18 k-points): 23 s on 4 vCPUs (AMD EPYC).", "r²SCAN+rVV10 relaxation, 7 runs (29 atoms): from 14 s (18 k-points, 2 steps) to 51 s (18 k-points, 15 steps) on 16 vCPUs (AMD EPYC), summing to 3.5 min.", "r²SCAN+rVV10 single point with band energies, 2 runs (29 atoms, 18 k-points): 20 s (bands at 15 k-points) and 37 s (bands at 61 k-points) on 16 vCPUs (AMD EPYC).", "r²SCAN+rVV10+SOC single point with band energies (29 atoms, 18 k-points, bands at 10 k-points): 43 s on 16 vCPUs (AMD EPYC).", "Together these used 96 vCPU-minutes."]}}